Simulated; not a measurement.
{"step": "RhCl(PF3)2* + H* → Rh(PF3)2* + HCl*", "covered_by": "H*, 8 in the cell, or 5.1 a nm²", "face": "Rh(111)", "about": "Part of a network of reactions for the thermal atomic layer deposition of Rh on itself. The slab was cut from the crystal at rev-vdW-DF2's lattice (a = 3.811 Å), and is 6.6 Å thick, with its lowest 50% of atoms held. In rev-vdW-DF2's tests of this slab with Cl, CO and an adatom, a finer k-mesh than the energies' moved an energy of adsorption by up to 0.01 eV (0.6%), a wider cell (where the site was the same) by 0.04 eV (2.1%), and more held layers by 0.06 eV (3.0%), where the percentages are of those energies' mean size. The clean slab has no moment in rev-vdW-DF2, but r²SCAN+rVV10 has a magnetic state that is 3 meV an atom lower, which isn't used.", "method": "Plane-wave PAW DFT in our DFT code. rev-vdW-DF2 made the structures and vibrations, from starts that learned potentials proposed, and r²SCAN+rVV10, optB88-vdW and RPBE are single points on those structures. optB88-vdW is close kin to rev-vdW-DF2, so their agreement shows little. RPBE has no dispersion, so it binds large fragments too weakly, to the slab and to each other. A star marks what is adsorbed. Energies are electronic, with no zero-point energy unless they say so. PET-MAD ran with D3 dispersion. The slab is Rh100, with its lowest 50 atoms held, in a cell of 1.57 nm² by 25 Å, with a dipole correction. Its k-mesh is 2×2 shifted for structures and 3×3 for energies, which are extrapolated from a Gaussian smearing of 0.2 eV. Each energy had a search for lower electronic states. rev-vdW-DF2's also tested for a magnet, and the other methods have spin only where it found one. In a bond or a structure the slab's atoms are marked (s) and the layer's (l), and z is from the slab's highest atom under the layer alone. Atoms count as bonded within 1.22 times the sum of their covalent radii plus 0.1 Å, and hollows of different stacking aren't told apart. Wavenumbers are with the slab held still, so by the reduced mass the stretch of a bond to one of its atoms is too low, by up to about half where that atom is much the lighter. The layer is held still too, so the stretch of a heavy atom's bond to one of its light atoms can be several times too low. The layer's copies are spectators, and whatever the equation names is added to them. Every structure has that same count, which stay whole on the slab but are arranged anew, and its energy is taken against the layer alone, as its own search arranged it, which needn't be the lowest way. What is added can squeeze the spectators into the rest of a small cell, which can cost more than on a wide face at this coverage. Only a metal atom that is added, bare or in a complex, may bond to spectators, and not if one of its ligands is their like. Any other bond to one counts as another species, and so as another step. Whether such a layer would form, or last at a process's temperature, isn't tested here. Each reactant and product is at its lowest found, in a cell of its own with the whole layer. But RhCl(PF3)2* was sought by landing the free molecule, so a lower form may lie behind a barrier. A path may pass through such a form, and the values still count from the given one.", "the_layer_alone_in_rev-vdW-DF2": {"copies_by_their_bonds": {"H to 3 Rh": 8}}, "search": "The learned potential PET-MAD began 36 scans and 80 guesses with the bonds half made, tried tops in 32 further arrangements of the spectators, and refined the lowest. DFT tried 3 of its lowest paths, and a lower one may exist. Moves between sites, of the spectators too, are taken to be faster than the step.", "known_errors": ["Against 15 barriers of small molecules on Ru, Rh, Ir and NiAl, derived from measurements (three are those of functionals that match molecular beams, one of them RPBE), the mean absolute error was 0.41 eV (46% of the mean size) in rev-vdW-DF2, 0.50 (55%) in r²SCAN+rVV10, 0.35 (39%) in optB88-vdW and 0.16 (18%) in RPBE. On average rev-vdW-DF2 put the 7 from the gas 0.56 eV (77%) too low, the 5 splittings on the surface 0.29 eV (31%) too low and the 3 recombinations 0.28 eV (22%) too high. In rev-vdW-DF2, 29 differences between them of over 0.2 eV (0.87 on average) were 58% off, and 86% had the right sign. So rev-vdW-DF2 missed our pass mark (0.2 eV and 25%, with differences under 50% off and 85% right in sign). RPBE met it. Trends between faces are barely tested. No measured case had a halogen, a precursor or a large ligand, or was on Mo or a silicide.", "In all 26 whole reactions that were checked against tabulated enthalpies (of metal halides, carbonyls and RuO₄), all four methods put the way from the gaseous precursor to the film too far uphill, by a mean 1.6 to 1.9 eV a molecule (47% to 57% of the mean size). Their spread doesn't show this error, and how it's shared among the steps is unknown.", "That check is of clean faces. Among spectators only two values were checked, water's binding among O on Ru and CO's barrier to burning among O on Rh (with 0.44 of a layer, against the measured 0.5), and the mean absolute error was 0.18 eV (20% of the mean size) in rev-vdW-DF2, 0.33 (37%) in r²SCAN+rVV10, 0.18 (21%) in optB88-vdW and 0.27 (30%) in RPBE. These are too few for a pass.", "A lower arrangement may exist. A fragment that is no step's reactant has seldom had such a start.", "Of 161 random states and tops on covered faces, a search twice as long from another seed found one lower by over 0.1 eV for 29 (18%), by 1.12 eV at most, and only a higher one for 25. It found one for 1 of the 2 that had none.", "In 14 random cases with no spin in the narrower cells, VASP's r²SCAN+rVV10 gave the saddles' heights over their two ends within 0.008 eV of this program's on average (1.0% of their mean size), and 0.04 eV at worst."], "outcome": "The top is a saddle that was converged on DFT's forces, with a negative curvature along its mode. DFT relaxations from its two sides gave the structures before and after it. Those could stop at 0.05 eV/Å, so either may be a shelf and no true minimum. It's the highest point of a path of several stages, not all of which DFT followed.", "top_above_the_reactants_eV": {"covered": {"rev-vdW-DF2": 1.46, "r²SCAN+rVV10": 1.82, "optB88-vdW": 1.37, "RPBE": 0.79}}, "rates": {"about": "By transition-state theory, at kT/h over the highest in free energy of the top and the two sides, with no tunnelling, diffusion or count of equivalent paths. Where two fragments meet, a constant is per site, and is to be multiplied by both coverages. The adsorbate's atoms vibrate harmonically on a rigid slab, with imaginary modes and those under 50 cm⁻¹ raised to that, which understates the entropy of what is loosely bound. They leave out the layer's own vibrations and the entropy of its arrangements. The products apart have no energy here, so no rise to them is counted.", "°C": [200, 300, 400], "forward": {"rev-vdW-DF2_zero_point_change_to_the_top_eV": -0.01, "rev-vdW-DF2_prefactor_over_the_top_at_300_°C_per_s": "4.7e+14", "log10_rate_constant_per_s": {"rev-vdW-DF2": [-0.9, 1.9, 3.9], "r²SCAN+rVV10": [-4.8, -1.3, 1.2], "optB88-vdW": [0.1, 2.7, 4.6], "RPBE": [6.3, 7.8, 8.9], "range": [11.1, 9.1, 7.7], "range_without_RPBE": [4.9, 4.0, 3.4]}}}, "in_rev-vdW-DF2": {"apart": {"RhCl(PF3)2*": "Rh to 3 Rh; Cl to 1 Rh; P to 1 Rh", "H*": "H to 3 Rh"}, "along_the_path": {"before": {"eV_against_the_top_on_the_structures_mesh": -0.24, "parting_Rh1–Cl2_Å": 2.6, "forming_Cl2–H11_Å": 1.44, "bonded": "Rh to 3 Rh; H to 1 Rh"}, "top": {"eV_against_the_top_on_the_structures_mesh": 0.0, "parting_Rh1–Cl2_Å": 5.62, "forming_Cl2–H11_Å": 1.33, "bonded": "Rh to 3 Rh"}, "after": {"eV_against_the_top_on_the_structures_mesh": -0.1, "parting_Rh1–Cl2_Å": 6.71, "forming_Cl2–H11_Å": 1.3, "bonded": "Rh to 3 Rh; Cl to 1 Rh"}}, "at_the_top": {"bonds_to_the_slab_Å": {"Rh1–Rh(s)": [2.59, 2.59, 2.68]}, "own_bonds_Å": {"Rh1–P4": 2.18, "F3–P4": 1.58, "P4–F5": 1.58, "P4–F6": 1.58, "Rh1–P8": 2.17, "F7–P8": 1.58, "P8–F9": 1.58, "P8–F10": 1.58, "Cl2–H11": 1.33}, "bader_charge_e": -0.05, "bader_charges_e": {"Rh1": -0.08, "Cl2": -0.32, "F3": -0.79, "P4": 2.44, "F5": -0.8, "F6": -0.8, "F7": -0.79, "P8": 2.44, "F9": -0.8, "F10": -0.8}, "work_function_eV": {"the_layer_alone": 5.48, "with_it": 5.76}, "wavenumbers_cm-1": "23i 18 22 27 29 32 39 56 67 70 76 129 142 174 176 178 191 215 264 285 339 344 348 363 482 496 792 812 814 820 825 852 2339", "to_the_nearest_spectators_Å": ["Rh1–H(l) 2.78", "H11–H(l) 2.89", "F10–H(l) 3.09"], "structure_Å": "Rh1 0.00 0.00 2.08; Cl2 -2.48 -4.89 3.29; F3 -0.33 1.50 4.96; P4 -0.22 1.72 3.40; F5 -1.45 2.70 3.24; F6 0.93 2.80 3.41; F7 1.08 -1.13 4.93; P8 1.30 -1.17 3.37; F9 1.40 -2.74 3.21; F10 2.85 -0.85 3.36; H11 -2.62 -4.42 2.05; Rh(s) 0.11 -1.49 -0.04; Rh(s) -1.24 0.88 -0.02; Rh(s) 1.43 0.84 -0.03; H(l) -2.55 0.10 0.98; H(l) -5.28 -4.58 0.95; H(l) 4.14 -2.27 0.94"}}, "notes": ["Some of the clean face's values are from a cell of another width.", "The clean face's top is no saddle."], "doubts": ["Some of these results are doubtful; see the notes after them."], "notes_on_the_results": {"doubts": ["On PET-MAD 6 of 56 starts of RhCl(PF3)2* broke up, so it may split where it reaches the slab, as most of those starts put it in a ready hole in the layer. Its state is only the lowest that stayed whole.", "On PET-MAD 12 of 64 starts of RhCl(PF3)2* on the clean face broke up, so it may split as it lands. Its state is only the lowest that stayed whole.", "The new bond has already formed in the minimum before this top. DFT didn't follow the way there, so the barrier may be too low."]}, "run_times": ["a search for a fragment's layers with the learned potential PET-MAD (137 atoms): 1,607 s on 16 vCPUs (AMD EPYC).", "anneals by molecular dynamics, and relaxations with a learned potential, and not DFT (108 atoms): 67 s on one shared H100.", "relaxations with a learned potential, and not DFT (108 atoms): 1 s on one shared H100.", "rev-vdW-DF2 relaxation of a slab in our DFT code, 4 runs (108 atoms): 54 to 100 s each on 16 vCPUs (AMD EPYC, Intel Xeon).", "rev-vdW-DF2 single point on a slab in our DFT code, with a search for lower electronic states, 4 runs (108 to 119 atoms): 47 to 950 s each on 16 vCPUs (AMD EPYC).", "a search for a fragment's poses with the learned potential PET-MAD (110 atoms): 782 s on 16 vCPUs (AMD EPYC).", "a search for a step's saddles with the learned potential PET-MAD, 2 runs (111 to 119 atoms): 4,428 to 8,642 s each on 16 vCPUs (AMD EPYC, Intel Xeon).", "a search for a fragment's poses among spectators with the learned potential PET-MAD (118 atoms): 835 s on 16 vCPUs (Intel Xeon).", "rev-vdW-DF2 search for a saddle and its ends in our DFT code, with the learned potential PET-MAD choosing the steps, 2 runs (119 atoms): 9,451 to 13,562 s each on 16 vCPUs (AMD EPYC).", "r²SCAN+rVV10 single point on a slab in our DFT code, with a search for lower electronic states, 2 runs (108 to 119 atoms): 353 to 481 s each on 16 vCPUs (AMD EPYC).", "optB88-vdW single point on a slab in our DFT code, with a search for lower electronic states, 2 runs (108 to 119 atoms): 99 to 220 s each on 16 vCPUs (AMD EPYC, Intel Xeon).", "RPBE single point on a slab in our DFT code, with a search for lower electronic states, 2 runs (108 to 119 atoms): 66 to 312 s each on 16 vCPUs (AMD EPYC, Intel Xeon).", "rev-vdW-DF2 relaxation of a held top in our DFT code, with the learned potential PET-MAD choosing the steps (119 atoms): 180 s on 16 vCPUs (AMD EPYC).", "rev-vdW-DF2 force constants of an adsorbate by finite differences in our DFT code, 2 runs (119 atoms): 922 to 1,321 s each on 16 vCPUs (AMD EPYC)."]}